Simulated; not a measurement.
{"formula": "AgCuGe2Te4", "space_group": "Fmm2", "property": "electric field gradients and quadrupole couplings", "method": {"name": "r²SCAN+rVV10", "program": "dft", "known_error": "In our tests on 74 crystals, 83 quadrupole couplings of various elements lay typically 10% from the measured ones, and within 25% four times in five, though small ones can be far off."}, "notes": ["The gradients are for atoms at rest. Vzz is the tensor's principal value of largest size. A coupling is the size of eQVzz/h, for the isotope's tabulated quadrupole moment Q (Stone, IAEA, INDC(NDS)-0833, 2021). A site's number counts its element's sites in the structure's order.", "Spin–orbit coupling is left out, which can move the gradients at and beside Te. In our tests it moved some heavy elements' by next to nothing, and Bi's in Bi₂Se₃ by over half.", "The remaining notes are on the crystal's structure and ground state.", "r²SCAN+rVV10 puts Cu's and Ag's filled d levels too high, so such a compound's gap is typically 0.6 to 1.1 eV too narrow, and can close."], "caution": "Some of these results are doubtful; see the notes after them.", "values": {"sites": {"Ag": {"Vzz_1e21_V_per_m2": 1.86, "asymmetry": 0.88}, "Cu": {"Vzz_1e21_V_per_m2": 1.8, "asymmetry": 0.48, "Vzz_axis": "along b", "isotope": "63Cu", "quadrupole_coupling_size_MHz": 9.56, "highest_NQR_line_MHz": 4.96}, "Ge": {"Vzz_1e21_V_per_m2": 2.59, "asymmetry": 0.01, "isotope": "73Ge", "quadrupole_coupling_size_MHz": 12.3, "highest_NQR_line_MHz": 2.05}, "Te1": {"Vzz_1e21_V_per_m2": -29.5, "asymmetry": 0.81}, "Te2": {"Vzz_1e21_V_per_m2": 53.8, "asymmetry": 0.41}}}, "structure": {"cell": {"a": 8.395, "b": 9.968, "c": 10.892}, "sites": [["Ag", "4a", 0, 0, 0], ["Cu", "4a", 0, 0, 0.4897], ["Ge", "8b", 0.25, 0.25, 0.2517], ["Te", "8c", 0, 0.2349, 0.5928], ["Te", "8d", 0.2388, 0, 0.3453]], "relaxed_in": "r²SCAN+rVV10", "starting_structure": "a calculated one from the Alexandria database"}, "ground_state": {"method": "r²SCAN+rVV10", "program": "dft", "energy_above_hull_meV_per_atom": 81, "magnetic_order": "none"}, "notes_on_the_results": {"notes": ["By Löwdin's projections, Cu's d orbitals hold 9.81 electrons, and dxy + dx²−y² − (dxz + dyz)/2 − dz² is +0.03, with z along the axis of Vzz. These counts move charge from anions to cations, so they compare only between sites with like neighbours, and to about 0.03 electron. A positive imbalance makes Vzz more positive, but uneven p orbitals, which aren't counted, often outweigh it.", "At Ag, Ge, Te1 and Te2, a coarser mesh of k-points may change the gradient by up to a quarter, or by 0.04 × 10²¹ V/m² where it is small.", "Where the asymmetry is near 1, Vzz's sign and axis say little."]}, "run_times": {"this_property": ["r²SCAN+rVV10 single point with electric field gradients, 2 runs (8 atoms): 29 s (10×10×10 k-mesh) and 49 s (1,960 k-points) on 16 vCPUs (AMD EPYC).", "r²SCAN+rVV10 single point (8 atoms, 432 k-points): 22 s on 16 vCPUs (AMD EPYC).", "Together these used 27 vCPU-minutes."]}}